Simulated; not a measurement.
{"formula": "SrAu9Zn2", "space_group": "I4_1/amd", "property": "plasma frequency and Fermi velocity", "method": {"name": "r²SCAN", "program": "The DFT code and BoltzTraP2 26.3.1", "known_error": "In our tests on 28 metals, its plasma frequencies missed the measured ones by 13% in the median and were mostly too high, most of all in the magnets Fe and FeSn, at 1.7 and 2.6 times the measured."}, "notes": ["BoltzTraP2 interpolated the bands from 2376 irreducible k-points. The sums over the Fermi surface are at 300 K, without spin–orbit coupling. The plasma frequency is Drude's, unscreened. All electrons are taken to have one mean free path λ, which isn't calculated. Correlations that make electrons heavier are left out."], "structure": {"origin_choice": 2, "cell": {"a": 11.211, "c": 7.219}, "sites": [["Sr", "4a", 0, 0.75, 0.125], ["Au", "4b", 0, 0.25, 0.375], ["Au", "32i", 0.1207, 0.0488, 0.1824], ["Zn", "8d", 0, 0, 0.5]], "relaxed_in": "r²SCAN", "starting_structure": "a calculated one from the Alexandria database"}, "values": {"plasma_frequency_eV": 4.49, "rms_fermi_velocity_1e5_m_per_s": 6.79, "resistivity_times_mean_free_path_1e-16_ohm_m2": 18.1, "lowest_plasma_frequency_eV": 4.28, "highest_plasma_frequency_eV": 4.89, "resistivity_times_mean_free_path_along_best_axis_1e-16_ohm_m2": 16.1, "resistivity_times_mean_free_path_along_worst_axis_1e-16_ohm_m2": 19.2}, "ground_state": {"method": "r²SCAN", "program": "dft", "energy_above_hull_meV_per_atom": 15, "magnetic_order": "none"}, "notes_on_the_results": {"notes": ["The plasma frequency is 4.28 eV in the ab plane and 4.89 along c, with a root mean square of 4.49. On their own k-mesh, these sums have 0.32 states per eV and atom at the Fermi level.", "The resistivity times λ is 19.2 × 10⁻¹⁶ Ω m² in the ab plane and 16.1 along c, with a harmonic mean of 18.1."]}, "run_times": {"this_property": ["r²SCAN single point with band energies, 16 runs (24 atoms, 96 k-points): from 25 s (bands at 29 k-points) to 3.8 min (bands at 320 k-points) on 16 vCPUs, summing to 30 min.", "BoltzTraP2, band interpolation and Boltzmann transport, 6 runs (24 atoms): from 4 s (8 bands, 29 irreducible k-points) to 41 s (9 bands, 2,376 irreducible k-points) on 4 vCPUs (AMD EPYC), summing to 73 s.", "Together these used 8.1 vCPU-hours."]}}